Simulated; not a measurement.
{"formula": "NaBF4", "space_group": "Cmcm", "property": "relaxed structure and ground state", "method": {"name": "r²SCAN+rVV10", "program": "dft", "in_general": "The crystal is relaxed with density functional theory in a plane-wave PAW code, using r²SCAN+rVV10, with spin. That is r²SCAN, a meta-GGA functional, with the nonlocal rVV10 term for dispersion forces. DFT starts from a learned potential's guess (PET-MAD or PET-OMat) where that lies near the starting structure, and from the starting structure too where the guess goes far. A few collinear magnetic orders are tried wherever a moment survives, and the relaxation keeps the starting symmetry unless such an order lowers it. All this is at 0 K, for perfectly ordered crystals, without zero-point energy, spin–orbit coupling or a Hubbard U."}, "values": {"volume_Å3_per_atom": 11.27, "density_g_per_cm3": 2.7, "formation_energy_eV_per_atom": -3.205, "cohesive_energy_eV_per_atom": 5.04, "band_gap_eV": 9.15, "least_direct_gap_eV": 9.43, "magnetic_order": "none"}, "structure": {"cell": {"a": 6.705, "b": 6.014, "c": 6.709}, "sites": [["Na", "4c", 0, 0.1453, 0.25], ["B", "4c", 0, 0.6478, 0.25], ["F", "8f", 0, 0.2153, 0.581], ["F", "8g", 0.1695, 0.5121, 0.25]], "relaxed_in": "r²SCAN+rVV10", "starting_structure": "a measured one from the Crystallography Open Database", "before_relaxation": {"space_group": "Cmcm", "cell": {"a": 6.837, "b": 6.262, "c": 6.792}, "sites": [["Na", "4c", 0, 0.1552, 0.25], ["B", "4c", 0, 0.6608, 0.25], ["F", "8f", 0, 0.208, 0.5846], ["F", "8g", 0.1644, 0.5312, 0.25]]}}, "measured": ["Measured at an unlisted temperature: a = 6.837 Å, b = 6.262 Å and c = 6.792 Å (Brunton, Acta Crystallographica B, 1968; COD 9007507). The relaxed volume is 7.0% smaller. In the measured cell, the relaxed fractional coordinates put every atom within 0.13 Å of its measured place."], "notes_on_the_results": {"notes": ["Relaxed NaBF₄: space group Cmcm, 12 atoms in the primitive cell, 11.27 Å³ per atom, 2.70 g/cm³", "Neighbours: Na has 8 F at 2.26 to 2.48 Å. B has 4 F at 1.40 Å. F1 has 1 B at 1.40 Å and 2 Na at 2.26 and 2.45 Å. F2 has 1 B at 1.40 Å and 2 Na at 2.36 and 2.48 Å. The shortest Na–Na distance is 3.78 Å.", "Formation energy: −3.205 eV per atom, from bcc Na (space group Im-3m), α-rhombohedral B (space group R-3m) and F₂ molecules.", "Cohesive energy: 5.04 eV per atom, from free atoms. The elements' own are Na 1.13, B 6.30, F 0.89.", "Magnetism: no moments survive from a start with parallel spins.", "Band gap (r²SCAN+rVV10): 9.15 eV, indirect, from the zone-boundary point k = (1, 0, 0) to Γ. The least direct gap is 9.43 eV, at Γ. Here k is in the reciprocal axes of the conventional cell."]}, "run_times": {"this_calculation": ["r²SCAN+rVV10 single point, 2 runs (12 atoms): 8 s (72 k-points, spin-polarised) and 9 s (256 k-points) on 4 vCPUs.", "r²SCAN+rVV10 relaxation (12 atoms, 72 k-points, 7 steps): 7 s on 4 vCPUs (AMD EPYC).", "r²SCAN+rVV10 single point with band energies (12 atoms, 72 k-points, bands at 100 k-points): 7 s on 16 vCPUs (AMD EPYC).", "r²SCAN+rVV10 single point with band energies (12 atoms, 72 k-points, bands at 16 k-points): 4 s on 4 vCPUs (AMD EPYC).", "Together these used 3.7 vCPU-minutes."]}}